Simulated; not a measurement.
{"formula": "Ba2CoTaO6", "space_group": "I4/mmm", "property": "relaxed structure and formation energy", "method": {"name": "r²SCAN+U (U = 2.3 eV on Co)", "program": "dft", "known_error": "On oxides and halides with a U in our tests, it missed measured formation enthalpies by 0.03 eV per atom and volumes by 1% on average. Its competing phases and elements may have used any of our builds. Put on one zero, their energies agreed within 0.13 meV per atom in nine of ten, but about one magnetic run in fifty ended in another state."}, "notes": ["A learned potential took the relaxation's first steps, and DFT finished it. No distortion of lower symmetry was looked for, except any that an order of spins or orbitals brings, so the crystal may be unstable against one.", "The values with spin–orbit coupling rest on a further run, with no atom moved and the spins started along c. All the others leave it out.", "The hull is built from a list of measured and predicted phases of these elements, in the same method. Most of those were relaxed by a learned potential and then loosely by DFT, which in a few left the potential's cell as it was.", "The energies of the metals with a U, and of O₂, F₂ and Cl₂, each have a shift that is fitted to measured formation enthalpies.", "A label such as O1 counts that element's sites, in the structure's order.", "The formation energy is relative to bcc Ba, Co's fitted energy, bcc Ta and O₂'s fitted energy.", "Its gap is called direct or indirect in the zone of the magnetic cell, which is twice as large as the crystal's primitive cell and folds its bands.", "In our tests on oxides, the gap in r²SCAN with a U missed measured ones by 0.5 eV on average, and was about as often too wide as too narrow.", "r²SCAN+U can choose the wrong magnetic order, or give one to a crystal that really has none.", "With a U, an order of the d orbitals can distort a crystal far more than it really does."], "caution": "Some of these results are doubtful; see the notes after them.", "structure": {"cell": {"a": 5.816, "c": 7.873}, "sites": [["Ba", "4d", 0, 0.5, 0.25], ["Co", "2a", 0, 0, 0], ["Ta", "2b", 0, 0, 0.5], ["O", "4e", 0, 0, 0.2427], ["O", "8h", 0.259, 0.259, 0]], "relaxed_in": "r²SCAN+U (U = 2.3 eV on Co)", "before_relaxation": {"source": "a calculated one from the Materials Project", "space_group": "Fm-3m", "cell": {"a": 8.051}, "sites": [["Ba", "8c", 0.25, 0.25, 0.25], ["Co", "4a", 0, 0, 0], ["Ta", "4b", 0.5, 0.5, 0.5], ["O", "24e", 0.2492, 0, 0]]}}, "values": {"formation_energy_eV_per_atom": -2.833, "energy_above_hull_meV_per_atom": 27, "band_gap_eV": 1.5, "gap_is_direct": false, "least_direct_gap_eV": 1.52, "density_g_per_cm3": 7.61, "volume_Å3_per_atom": 13.32, "magnetic_order": "antiferromagnetic", "kind_of_order_is_decided_in_this_method": false, "net_moment_μB_per_formula_unit": 0.0, "formation_energy_with_spin_orbit_eV_per_atom": -2.832, "band_gap_with_spin_orbit_eV": 1.44, "dimensions_of_bonding": 3, "is_polar": false, "nearest_neighbours_Å": {"Co–O": 1.91, "Ta–O": 1.98, "Ba–O": 2.85}, "neighbours": {"Ba": "12 O (8 at 2.85 and 4 at 2.91 Å) [BaO₁₂ cuboctahedron]", "Co": "6 O (2 at 1.91 and 4 at 2.13 Å) [CoO₆ octahedron, uneven bonds]", "Ta": "6 O (4 at 1.98 and 2 at 2.03 Å) [TaO₆ octahedron]", "O1": "1 Co at 1.91 Å, 1 Ta at 2.03 Å (Co–O–Ta 180°) and 4 Ba at 2.91 Å", "O2": "1 Ta at 1.98 Å, 1 Co at 2.13 Å (Ta–O–Co 180°) and 4 Ba at 2.85 Å"}, "shortest_distances_of_other_pairs_Å": {"Ba–Co": 3.51, "Ba–Ta": 3.51, "Ba–Ba": 3.94, "Co–Ta": 3.94}, "lowest_mixture_of_other_formulas": [{"formula": "Ba3CoTa2O9", "space_group": "P-3m1", "share_of_atoms": 0.75, "formation_energy_eV_per_atom": -3.151, "structure_is_from": "the Materials Project"}, {"formula": "BaCoO3", "space_group": "P6_3/mmc", "share_of_atoms": 0.25, "formation_energy_eV_per_atom": -1.956, "structure_is_from": "the Materials Project"}], "energy_above_that_mixture_meV_per_atom": 20}, "notes_on_the_results": {"notes": ["The crystal's relaxation began in space group Fm-3m with 10 atoms in the primitive cell, and didn't keep that symmetry.", "Through its 12 O, Ba shares faces with 6 Ba, 4 Co and 4 Ta, and corners with 12 Ba. Through its 6 O, Co shares faces with 8 Ba, and corners with 6 Ta. Through its 6 O, Ta shares faces with 8 Ba, and corners with 6 Co.", "The crystal lies 27 meV per atom above another structure of this formula, one built by analogy with a form of Ba₂CrTaO₆, in space group P6_3/mmc. That structure has a formation energy of −2.860 eV per atom and 13.1 Å³ per atom, and is listed with 40 atoms in its primitive cell. On its own mesh of k-points, that structure's gap is 2.8 eV in r²SCAN+U.", "Occupations of the d shells' natural orbitals, out of 1 for each spin, with U = 2.3 eV on Co: Co, majority 1.00 × 3, 0.99 × 2 and minority 1.00, 0.36, 0.20, 0.17 × 2.", "The electrons with a U may settle in several states, and this is the lowest that a search found in this cell. The orbitals with a U have less symmetry than the starting structure, and the atoms were free to follow."]}, "run_times": {"relaxation_and_ground_state": ["The learned potential PET-OMat, first guess at the structure, which DFT may not use (10 atoms): 8 s on 4 vCPUs (Intel Xeon).", "r²SCAN+U single point (10 atoms, 4×4×4 k-mesh, spin-polarised): 16 s on 4 vCPUs (Intel Xeon).", "r²SCAN+U search for the lowest filling of the orbitals, 3 runs (spin-polarised, light settings): from 23 s (20 atoms, 15 k-points) to 99 s (10 atoms, 16 k-points) on 4 vCPUs (Intel Xeon), summing to 3.0 min.", "r²SCAN+U single point, 15 runs: from 9 s (10 atoms, 48 k-points, light settings) to 35 s (20 atoms, 24 k-points, spin-polarised, light settings) on 4 vCPUs (Intel Xeon), summing to 5.2 min.", "r²SCAN+U single point (20 atoms, 192 k-points, spin-polarised): 51 s on 16 vCPUs (Intel Xeon).", "r²SCAN+U relaxation, 2 runs (10 atoms): 17 s (4×4×4 k-mesh, 6 steps) and 55 s (5×5×5 k-mesh, spin-polarised, 8 steps) on 4 vCPUs (Intel Xeon).", "r²SCAN+U relaxation, 6 runs: from 10 s (10 atoms, 300 k-points, spin-polarised, 2 steps) to 64 s (20 atoms, 150 k-points, spin-polarised, 4 steps) on 16 vCPUs, summing to 2.6 min.", "r²SCAN+U single point with band energies, 2 runs (20 atoms, 192 k-points, spin-polarised): 43 s (bands at 25 k-points) and 57 s (bands at 87 k-points) on 16 vCPUs (Intel Xeon).", "r²SCAN+U single point with band energies (20 atoms, 24 k-points, bands at 11 k-points, spin-polarised): 54 s on 4 vCPUs (Intel Xeon).", "r²SCAN+U+SOC single point with band energies (20 atoms, 24 k-points, bands at 11 k-points): 37 s on 16 vCPUs (Intel Xeon).", "Together these used 2.3 vCPU-hours."]}}